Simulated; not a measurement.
{"series": "A free film of tetragonal (P4₂/nmc) ZrO2 with (101) faces, 6 layers of cations thick, at its crystal's own lattice, with both faces ended alike, doped with 1 × (1 Sr for Zr and 1 O vacancy) in the cell", "what_changes": "the ending", "about": "These values are gathered from the members' own records, and the series may have further members that aren't given here. A pair of members is compared in the methods that have both. The methods disagree on it if two put it in opposite orders, each by more than any stated margin, and it's otherwise too close to tell if one is within that margin. Signs are counted likewise. A percentage is null where the mean size is within the margin. Agreement between methods doesn't show that they're right.", "quantities": [{"quantity": "the segregation energy from the middle to the top layer, in eV for each atom of the first-named dopant", "methods_and_checks": ["Single points, in VASP unless another code is named, on r²SCAN+rVV10 structures that the learned potential PET-MAD searched, at 0 K with static nuclei. One-shot HSE06 is HSE06's energy and levels on r²SCAN+rVV10's orbitals, without self-consistency. Each member is in the lowest form that was found to keep its phase and its dopants' depth, and their sites in those needn't be alike. r²SCAN+rVV10's segregation energies, against 4 estimated from annealed surfaces (Y in ZrO2 and Al2O3, Ca in MgO and Mg in Al2O3): 143% off on average (our mark is 50%), and 3 are too large in size; 4 of 4 have the right sign. This missed our marks. Their trends across dopants, and the solution energies, are unchecked. A search with twice the effort, from another seed, found a lower form, by over 0.05 eV a cell, in 3 of 35 of the dopants' depths that keep their phase. The largest gain was 1.05 eV a cell, or 70% of their mean solution energy."], "members": [{"member": "bare", "note": "Its record lists doubts. With the dopants in the middle, the bonds of a face's layer change by 0.39 Å, though the film passes our mark, so the values that count from it include that rearrangement.", "r²SCAN+rVV10": -1.989, "r²SCAN": -1.883, "PBEsol": -1.813, "LDA": -1.993, "one-shot HSE06": -1.881}, {"member": "2 × (H2O taken up) on each face", "note": "Its record lists doubts. With the dopants in the middle, the bonds of a face's layer change by 0.34 Å, though the film passes our mark, so the values that count from it include that rearrangement.", "r²SCAN+rVV10": -1.995, "r²SCAN": -1.858, "PBEsol": -1.749, "LDA": -1.939, "one-shot HSE06": -1.746}], "agreement": {"margin": 0.03, "all methods": {"on_each_member's_sign": {"agree": 2, "disagree": 0}, "on_each_pair's_order": {"agree": 0, "disagree": 0, "too_close_to_tell": 1}}, "r²SCAN against r²SCAN+rVV10": {"on_each_member's_sign": {"agree": 2, "disagree": 0}, "on_each_pair's_order": {"agree": 0, "disagree": 0, "too_close_to_tell": 1}, "mean_difference": 0.122, "mean_absolute_difference_as_percent_of_the_mean_size": 6.1, "mean_absolute_difference_in_changes_between_members_as_percent_of_their_mean_size": null}, "PBEsol against r²SCAN+rVV10": {"on_each_member's_sign": {"agree": 2, "disagree": 0}, "on_each_pair's_order": {"agree": 0, "disagree": 0, "too_close_to_tell": 1}, "mean_difference": 0.211, "mean_absolute_difference_as_percent_of_the_mean_size": 10.6, "mean_absolute_difference_in_changes_between_members_as_percent_of_their_mean_size": null}, "LDA against r²SCAN+rVV10": {"on_each_member's_sign": {"agree": 2, "disagree": 0}, "on_each_pair's_order": {"agree": 0, "disagree": 0, "too_close_to_tell": 1}, "mean_difference": 0.026, "mean_absolute_difference_as_percent_of_the_mean_size": 1.5, "mean_absolute_difference_in_changes_between_members_as_percent_of_their_mean_size": null}, "one-shot HSE06 against r²SCAN+rVV10": {"on_each_member's_sign": {"agree": 2, "disagree": 0}, "on_each_pair's_order": {"agree": 0, "disagree": 0, "too_close_to_tell": 1}, "mean_difference": 0.179, "mean_absolute_difference_as_percent_of_the_mean_size": 9.0, "mean_absolute_difference_in_changes_between_members_as_percent_of_their_mean_size": null}}}, {"quantity": "the segregation energy from the middle to the second layer, in eV for each atom of the first-named dopant", "methods_and_checks": ["Single points, in VASP unless another code is named, on r²SCAN+rVV10 structures that the learned potential PET-MAD searched, at 0 K with static nuclei. One-shot HSE06 is HSE06's energy and levels on r²SCAN+rVV10's orbitals, without self-consistency. Each member is in the lowest form that was found to keep its phase and its dopants' depth, and their sites in those needn't be alike. r²SCAN+rVV10's segregation energies, against 4 estimated from annealed surfaces (Y in ZrO2 and Al2O3, Ca in MgO and Mg in Al2O3): 143% off on average (our mark is 50%), and 3 are too large in size; 4 of 4 have the right sign. This missed our marks. Their trends across dopants, and the solution energies, are unchecked. A search with twice the effort, from another seed, found a lower form, by over 0.05 eV a cell, in 3 of 35 of the dopants' depths that keep their phase. The largest gain was 1.05 eV a cell, or 70% of their mean solution energy."], "members": [{"member": "bare", "note": "Its record lists doubts. With the dopants in the middle, the bonds of a face's layer change by 0.39 Å, though the film passes our mark, so the values that count from it include that rearrangement.", "r²SCAN+rVV10": -0.776, "r²SCAN": -0.747, "PBEsol": -0.742, "LDA": -0.817, "one-shot HSE06": -0.75}, {"member": "2 × (H2O taken up) on each face", "note": "Its record lists doubts. With the dopants in the middle, the bonds of a face's layer change by 0.34 Å, though the film passes our mark, so the values that count from it include that rearrangement.", "r²SCAN+rVV10": -0.926, "r²SCAN": -0.813, "PBEsol": -0.952, "LDA": -1.225, "one-shot HSE06": -0.797}], "agreement": {"margin": 0.03, "all methods": {"on_each_member's_sign": {"agree": 2, "disagree": 0}, "on_each_pair's_order": {"agree": 1, "disagree": 0}}, "r²SCAN against r²SCAN+rVV10": {"on_each_member's_sign": {"agree": 2, "disagree": 0}, "on_each_pair's_order": {"agree": 1, "disagree": 0}, "mean_difference": 0.071, "mean_absolute_difference_as_percent_of_the_mean_size": 8.3, "mean_absolute_difference_in_changes_between_members_as_percent_of_their_mean_size": 56.0}, "PBEsol against r²SCAN+rVV10": {"on_each_member's_sign": {"agree": 2, "disagree": 0}, "on_each_pair's_order": {"agree": 1, "disagree": 0}, "mean_difference": 0.004, "mean_absolute_difference_as_percent_of_the_mean_size": 3.5, "mean_absolute_difference_in_changes_between_members_as_percent_of_their_mean_size": 40.0}, "LDA against r²SCAN+rVV10": {"on_each_member's_sign": {"agree": 2, "disagree": 0}, "on_each_pair's_order": {"agree": 1, "disagree": 0}, "mean_difference": -0.17, "mean_absolute_difference_as_percent_of_the_mean_size": 20.0, "mean_absolute_difference_in_changes_between_members_as_percent_of_their_mean_size": 172.0}, "one-shot HSE06 against r²SCAN+rVV10": {"on_each_member's_sign": {"agree": 2, "disagree": 0}, "on_each_pair's_order": {"agree": 1, "disagree": 0}, "mean_difference": 0.0775, "mean_absolute_difference_as_percent_of_the_mean_size": 9.1, "mean_absolute_difference_in_changes_between_members_as_percent_of_their_mean_size": 68.7}}}, {"quantity": "the segregation energy from the second to the top layer, in eV for each atom of the first-named dopant", "methods_and_checks": ["Single points, in VASP unless another code is named, on r²SCAN+rVV10 structures that the learned potential PET-MAD searched, at 0 K with static nuclei. One-shot HSE06 is HSE06's energy and levels on r²SCAN+rVV10's orbitals, without self-consistency. Each member is in the lowest form that was found to keep its phase and its dopants' depth, and their sites in those needn't be alike. r²SCAN+rVV10's segregation energies, against 4 estimated from annealed surfaces (Y in ZrO2 and Al2O3, Ca in MgO and Mg in Al2O3): 143% off on average (our mark is 50%), and 3 are too large in size; 4 of 4 have the right sign. This missed our marks. Their trends across dopants, and the solution energies, are unchecked. A search with twice the effort, from another seed, found a lower form, by over 0.05 eV a cell, in 3 of 35 of the dopants' depths that keep their phase. The largest gain was 1.05 eV a cell, or 70% of their mean solution energy."], "members": [{"member": "bare", "note": "Its record lists doubts. With the dopants in the middle, the bonds of a face's layer change by 0.39 Å, though the film passes our mark, so the values that count from it include that rearrangement.", "r²SCAN+rVV10": -1.213, "r²SCAN": -1.136, "PBEsol": -1.072, "LDA": -1.175, "one-shot HSE06": -1.13}, {"member": "2 × (H2O taken up) on each face", "note": "Its record lists doubts. With the dopants in the middle, the bonds of a face's layer change by 0.34 Å, though the film passes our mark, so the values that count from it include that rearrangement.", "r²SCAN+rVV10": -1.069, "r²SCAN": -1.045, "PBEsol": -0.797, "LDA": -0.714, "one-shot HSE06": -0.949}], "agreement": {"margin": 0.03, "all methods": {"on_each_member's_sign": {"agree": 2, "disagree": 0}, "on_each_pair's_order": {"agree": 1, "disagree": 0}}, "r²SCAN against r²SCAN+rVV10": {"on_each_member's_sign": {"agree": 2, "disagree": 0}, "on_each_pair's_order": {"agree": 1, "disagree": 0}, "mean_difference": 0.0505, "mean_absolute_difference_as_percent_of_the_mean_size": 4.4, "mean_absolute_difference_in_changes_between_members_as_percent_of_their_mean_size": 36.8}, "PBEsol against r²SCAN+rVV10": {"on_each_member's_sign": {"agree": 2, "disagree": 0}, "on_each_pair's_order": {"agree": 1, "disagree": 0}, "mean_difference": 0.206, "mean_absolute_difference_as_percent_of_the_mean_size": 18.1, "mean_absolute_difference_in_changes_between_members_as_percent_of_their_mean_size": 91.0}, "LDA against r²SCAN+rVV10": {"on_each_member's_sign": {"agree": 2, "disagree": 0}, "on_each_pair's_order": {"agree": 1, "disagree": 0}, "mean_difference": 0.197, "mean_absolute_difference_as_percent_of_the_mean_size": 17.2, "mean_absolute_difference_in_changes_between_members_as_percent_of_their_mean_size": 220.1}, "one-shot HSE06 against r²SCAN+rVV10": {"on_each_member's_sign": {"agree": 2, "disagree": 0}, "on_each_pair's_order": {"agree": 1, "disagree": 0}, "mean_difference": 0.102, "mean_absolute_difference_as_percent_of_the_mean_size": 8.9, "mean_absolute_difference_in_changes_between_members_as_percent_of_their_mean_size": 25.7}}}, {"quantity": "the solution energy in the middle, against the dopants' and the host's own compounds, in eV for each atom of the first-named dopant", "methods_and_checks": ["Single points, in VASP unless another code is named, on r²SCAN+rVV10 structures that the learned potential PET-MAD searched, at 0 K with static nuclei. One-shot HSE06 is HSE06's energy and levels on r²SCAN+rVV10's orbitals, without self-consistency. Each member is in the lowest form that was found to keep its phase and its dopants' depth, and their sites in those needn't be alike. r²SCAN+rVV10's segregation energies, against 4 estimated from annealed surfaces (Y in ZrO2 and Al2O3, Ca in MgO and Mg in Al2O3): 143% off on average (our mark is 50%), and 3 are too large in size; 4 of 4 have the right sign. This missed our marks. Their trends across dopants, and the solution energies, are unchecked. A search with twice the effort, from another seed, found a lower form, by over 0.05 eV a cell, in 3 of 35 of the dopants' depths that keep their phase. The largest gain was 1.05 eV a cell, or 70% of their mean solution energy."], "members": [{"member": "bare", "note": "Its record lists doubts. With the dopants in the middle, the bonds of a face's layer change by 0.39 Å, though the film passes our mark, so the values that count from it include that rearrangement.", "r²SCAN+rVV10": 0.267, "r²SCAN": 0.116, "PBEsol": 0.068, "LDA": 0.223, "one-shot HSE06": -0.027}, {"member": "2 × (H2O taken up) on each face", "note": "Its record lists doubts. With the dopants in the middle, the bonds of a face's layer change by 0.34 Å, though the film passes our mark, so the values that count from it include that rearrangement.", "r²SCAN+rVV10": 0.575, "r²SCAN": 0.487, "PBEsol": 0.299, "LDA": 0.264, "one-shot HSE06": 0.303}], "agreement": {"margin": 0.03, "all methods": {"on_each_member's_sign": {"agree": 1, "disagree": 0, "too_close_to_tell": 1}, "on_each_pair's_order": {"agree": 1, "disagree": 0}}, "r²SCAN against r²SCAN+rVV10": {"on_each_member's_sign": {"agree": 2, "disagree": 0}, "on_each_pair's_order": {"agree": 1, "disagree": 0}, "mean_difference": -0.119, "mean_absolute_difference_as_percent_of_the_mean_size": 28.4, "mean_absolute_difference_in_changes_between_members_as_percent_of_their_mean_size": 20.5}, "PBEsol against r²SCAN+rVV10": {"on_each_member's_sign": {"agree": 2, "disagree": 0}, "on_each_pair's_order": {"agree": 1, "disagree": 0}, "mean_difference": -0.237, "mean_absolute_difference_as_percent_of_the_mean_size": 56.4, "mean_absolute_difference_in_changes_between_members_as_percent_of_their_mean_size": 25.0}, "LDA against r²SCAN+rVV10": {"on_each_member's_sign": {"agree": 2, "disagree": 0}, "on_each_pair's_order": {"agree": 1, "disagree": 0}, "mean_difference": -0.177, "mean_absolute_difference_as_percent_of_the_mean_size": 42.2, "mean_absolute_difference_in_changes_between_members_as_percent_of_their_mean_size": 86.7}, "one-shot HSE06 against r²SCAN+rVV10": {"on_each_member's_sign": {"agree": 1, "disagree": 0, "too_close_to_tell": 1}, "on_each_pair's_order": {"agree": 1, "disagree": 0}, "mean_difference": -0.283, "mean_absolute_difference_as_percent_of_the_mean_size": 67.2, "mean_absolute_difference_in_changes_between_members_as_percent_of_their_mean_size": 7.1}}}, {"quantity": "the solution energy in the top layer, against the dopants' and the host's own compounds, in eV for each atom of the first-named dopant", "methods_and_checks": ["Single points, in VASP unless another code is named, on r²SCAN+rVV10 structures that the learned potential PET-MAD searched, at 0 K with static nuclei. One-shot HSE06 is HSE06's energy and levels on r²SCAN+rVV10's orbitals, without self-consistency. Each member is in the lowest form that was found to keep its phase and its dopants' depth, and their sites in those needn't be alike. r²SCAN+rVV10's segregation energies, against 4 estimated from annealed surfaces (Y in ZrO2 and Al2O3, Ca in MgO and Mg in Al2O3): 143% off on average (our mark is 50%), and 3 are too large in size; 4 of 4 have the right sign. This missed our marks. Their trends across dopants, and the solution energies, are unchecked. A search with twice the effort, from another seed, found a lower form, by over 0.05 eV a cell, in 3 of 35 of the dopants' depths that keep their phase. The largest gain was 1.05 eV a cell, or 70% of their mean solution energy."], "members": [{"member": "bare", "note": "Its record lists doubts. With the dopants in the middle, the bonds of a face's layer change by 0.39 Å, though the film passes our mark, so the values that count from it include that rearrangement.", "r²SCAN+rVV10": -1.722, "r²SCAN": -1.767, "PBEsol": -1.745, "LDA": -1.77, "one-shot HSE06": -1.907}, {"member": "2 × (H2O taken up) on each face", "note": "Its record lists doubts. With the dopants in the middle, the bonds of a face's layer change by 0.34 Å, though the film passes our mark, so the values that count from it include that rearrangement.", "r²SCAN+rVV10": -1.42, "r²SCAN": -1.372, "PBEsol": -1.45, "LDA": -1.675, "one-shot HSE06": -1.443}], "agreement": {"margin": 0.03, "all methods": {"on_each_member's_sign": {"agree": 2, "disagree": 0}, "on_each_pair's_order": {"agree": 1, "disagree": 0}}, "r²SCAN against r²SCAN+rVV10": {"on_each_member's_sign": {"agree": 2, "disagree": 0}, "on_each_pair's_order": {"agree": 1, "disagree": 0}, "mean_difference": 0.0015, "mean_absolute_difference_as_percent_of_the_mean_size": 3.0, "mean_absolute_difference_in_changes_between_members_as_percent_of_their_mean_size": 30.8}, "PBEsol against r²SCAN+rVV10": {"on_each_member's_sign": {"agree": 2, "disagree": 0}, "on_each_pair's_order": {"agree": 1, "disagree": 0}, "mean_difference": -0.0265, "mean_absolute_difference_as_percent_of_the_mean_size": 1.7, "mean_absolute_difference_in_changes_between_members_as_percent_of_their_mean_size": 2.3}, "LDA against r²SCAN+rVV10": {"on_each_member's_sign": {"agree": 2, "disagree": 0}, "on_each_pair's_order": {"agree": 1, "disagree": 0}, "mean_difference": -0.152, "mean_absolute_difference_as_percent_of_the_mean_size": 9.6, "mean_absolute_difference_in_changes_between_members_as_percent_of_their_mean_size": 68.5}, "one-shot HSE06 against r²SCAN+rVV10": {"on_each_member's_sign": {"agree": 2, "disagree": 0}, "on_each_pair's_order": {"agree": 1, "disagree": 0}, "mean_difference": -0.104, "mean_absolute_difference_as_percent_of_the_mean_size": 6.6, "mean_absolute_difference_in_changes_between_members_as_percent_of_their_mean_size": 53.6}}}, {"quantity": "the change in the top's vacuum level over the bottom's, with the dopants in the top layer, in eV", "methods_and_checks": [{"for": ["bare"], "about": "Single points, in VASP unless another code is named, on r²SCAN+rVV10 structures that the learned potential PET-MAD searched, at 0 K with static nuclei. One-shot HSE06 is HSE06's energy and levels on r²SCAN+rVV10's orbitals, without self-consistency. Each member is in the lowest form that was found to keep its phase and its dopants' depth, and their sites in those needn't be alike. It hasn't been checked against measurements. A search with twice the effort, from another seed, found a lower form, by over 0.05 eV a cell, in 3 of 35 of the dopants' depths that keep their phase. The largest gain was 1.05 eV a cell, or 70% of their mean solution energy. A doped film often has several nearly tied forms, and which is lowest can change the vacuum's step by 1 eV, or as much as its whole size."}, {"for": ["2 × (H2O taken up) on each face"], "about": "Single points, in VASP unless another code is named, on r²SCAN+rVV10 structures that the learned potential PET-MAD searched, at 0 K with static nuclei. One-shot HSE06 is HSE06's energy and levels on r²SCAN+rVV10's orbitals, without self-consistency. Each member is in the lowest form that was found to keep its phase and its dopants' depth, and their sites in those needn't be alike. It hasn't been checked against measurements. A search with twice the effort, from another seed, found a lower form, by over 0.05 eV a cell, in 3 of 35 of the dopants' depths that keep their phase. The largest gain was 1.05 eV a cell, or 70% of their mean solution energy. With hydrogen on the faces, the levels depend on which of several nearly tied arrangements is lowest. In 33 of our first 94 watered films with several forms, those within 0.1 eV of each other differed by over 0.5 eV in the vacuum's step, and by up to 1.9 eV, or 30% of an ionisation energy. A doped film often has several nearly tied forms, and which is lowest can change the vacuum's step by 1 eV, or as much as its whole size."}], "members": [{"member": "bare", "note": "Its record lists doubts. With the dopants in the middle, the bonds of a face's layer change by 0.39 Å, though the film passes our mark, so the values that count from it include that rearrangement.", "r²SCAN+rVV10": -0.79, "r²SCAN": -0.79, "PBEsol": -0.78, "LDA": -0.78}, {"member": "2 × (H2O taken up) on each face", "note": "Its record lists doubts. With the dopants in the middle, the bonds of a face's layer change by 0.34 Å, though the film passes our mark, so the values that count from it include that rearrangement.", "r²SCAN+rVV10": -1.14, "r²SCAN": -1.14, "PBEsol": -1.08, "LDA": -1.08}], "agreement": {"margin": 0.05, "all methods": {"on_each_member's_sign": {"agree": 2, "disagree": 0}, "on_each_pair's_order": {"agree": 1, "disagree": 0}}, "r²SCAN against r²SCAN+rVV10": {"on_each_member's_sign": {"agree": 2, "disagree": 0}, "on_each_pair's_order": {"agree": 1, "disagree": 0}, "mean_difference": 0.0, "mean_absolute_difference_as_percent_of_the_mean_size": 0.0, "mean_absolute_difference_in_changes_between_members_as_percent_of_their_mean_size": 0.0}, "PBEsol against r²SCAN+rVV10": {"on_each_member's_sign": {"agree": 2, "disagree": 0}, "on_each_pair's_order": {"agree": 1, "disagree": 0}, "mean_difference": 0.035, "mean_absolute_difference_as_percent_of_the_mean_size": 3.6, "mean_absolute_difference_in_changes_between_members_as_percent_of_their_mean_size": 14.3}, "LDA against r²SCAN+rVV10": {"on_each_member's_sign": {"agree": 2, "disagree": 0}, "on_each_pair's_order": {"agree": 1, "disagree": 0}, "mean_difference": 0.035, "mean_absolute_difference_as_percent_of_the_mean_size": 3.6, "mean_absolute_difference_in_changes_between_members_as_percent_of_their_mean_size": 14.3}}}]}